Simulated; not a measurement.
{"formula": "Na2CaMgF6", "space_group": "P2_1/c", "property": "effective masses", "method": {"name": "r²SCAN without spin–orbit coupling or phonons, as the bare bands' conductivity masses, averaged over each edge's carriers at 300 K", "program": "The DFT code and BoltzTraP2 26.3.1", "known_error": "We have no test on bands as narrow as its holes', whose masses depend strongly on the functional, and whose real carriers often hop as small polarons, while in our tests the electrons' masses of 12 semiconductors were 8% off HSE06's."}, "notes": ["A carrier's mass is the harmonic mean over directions.", "The distance to the next band is the least at one k-point, among the states within 0.1 eV of the edge.", "Coordinates of k are in the reciprocal axes of the conventional cell.", "The remaining notes are on the crystal's structure and ground state.", "The gap of a halide in r²SCAN is typically 25 to 35% too narrow, by our tests."], "structure": {"cell": {"a": 5.5, "b": 5.749, "c": 9.651, "beta": 124.35}, "sites": [["Na", "4e", 0.2654, 0.0584, 0.7475], ["Ca", "2a", 0, 0, 0], ["Mg", "2d", 0.5, 0, 0.5], ["F", "4e", 0.1449, 0.0574, 0.2669], ["F", "4e", 0.2668, 0.6806, 0.0594], ["F", "4e", 0.3963, 0.2109, 0.0704]], "relaxed_in": "r²SCAN", "starting_structure": "a calculated one from the Alexandria database"}, "values": {"electron_mass_mₑ": 0.57, "electron_density_of_states_mass_mₑ": 0.57, "effective_density_of_conduction_states_at_300_K_per_cm3": 1.1e+19, "conduction_bottom_at": "Γ", "distance_to_the_next_conduction_band_eV": 2.08, "hole_mass_mₑ": 11, "hole_masses_by_direction_mₑ": {"normal to the ab plane": 4.9, "along a": 28, "along b": 29}, "hole_density_of_states_mass_mₑ": 24, "effective_density_of_valence_states_at_300_K_per_cm3": 3e+21, "valence_top_at": "zone-boundary point k = (0.5, 0, 0)", "distance_to_the_next_valence_band_eV": 0.0}, "ground_state": {"method": "r²SCAN", "program": "dft", "energy_above_hull_meV_per_atom": 41, "magnetic_order": "none"}, "notes_on_the_results": {"notes": ["The valence band comes within 0.02 eV of its top at Γ too."]}, "run_times": {"this_property": ["r²SCAN single point with band energies, 5 runs (20 atoms, 36 k-points): from 10 s (bands at 67 k-points) to 35 s (bands at 320 k-points) on 16 vCPUs, summing to 85 s.", "BoltzTraP2, band interpolation and Boltzmann transport (20 atoms, 15 bands, 566 irreducible k-points): 8 s on 4 vCPUs (AMD EPYC).", "Together these used 23 vCPU-minutes."]}}